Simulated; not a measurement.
{"formula": "MnCo6As4", "space_group": "P-6m2", "property": "magnetic ground state among collinear orders", "method": {"name": "r²SCAN", "program": "dft", "known_error": "On metals of V to Ni other than oxides and halides in our tests, it told rightly whether a magnet has a net moment or is an antiferromagnet in 82 of 96, made strong magnets' net moments 14% too large on average, and gave moments to 13 of 22 that have no magnetic order. Its competing phases and elements may have used any of our builds. Put on one zero, their energies agreed within 0.13 meV per atom in nine of ten, but about one magnetic run in fifty ended in another state."}, "notes": ["The moments are spins alone, and a site's is that within a sphere whose radius is about 0.4 of its atom's shortest bond.", "A label such as Co1 counts that element's sites, in the structure's order.", "The polarisation is averaged over about 0.1 eV.", "Moments that are too large can reverse the polarisation's sign, as they do in iron.", "r²SCAN puts the magnetic metals Cr, Fe and Co too low in energy beside many of their compounds, so one that has been made can seem unstable, most of all where that element is among its competing phases.", "In our tests r²SCAN made most magnetic metals' net moments too large, a few by over half. A weak moment can be several times too large, and even a large one may not be real."], "caution": "Some of these results are doubtful; see the notes after them.", "values": {"magnetic_order": "ferromagnetic", "kind_of_order_is_decided_in_this_method": false, "net_moment_μB_per_formula_unit": 7.52, "magnetisation_T": 0.63, "site_moments_μB": {"Mn": 4.18, "Co1": 0.7, "Co2": 0.55}, "spin_polarisation_at_fermi_level_percent": 0, "list_of_orders": [{"order": "parallel spins", "energy_meV_per_magnetic_atom": 0}, {"order": "spins opposed in none of the Mn–Mn pairs at 3.47 Å and 2/3 at 6.80 Å", "energy_meV_per_magnetic_atom": 5.3}, {"order": "spins opposed in all of the Mn–Mn pairs at 3.47 Å and none at 6.80 Å", "energy_meV_per_magnetic_atom": 6.5}, {"order": "parallel spins on Mn with Co1 opposed", "energy_meV_per_magnetic_atom": 12.5}]}, "structure": {"cell": {"a": 6.803, "c": 3.469}, "sites": [["Mn", "1a", 0, 0, 0], ["Co", "3j", 0.5349, 0.4651, 0], ["Co", "3k", 0.1989, 0.8011, 0.5], ["As", "1c", "1/3", "2/3", 0], ["As", "3k", 0.8168, 0.1832, 0.5]], "relaxed_in": "r²SCAN", "starting_structure": "a calculated one from the Alexandria database"}, "ground_state": {"method": "r²SCAN", "program": "dft", "energy_above_hull_meV_per_atom": 78}, "notes_on_the_results": {"notes": ["By their coarse meshes of k-points, the list's energies can be several meV off.", "The magnetic order is undecided, since the lowest states are too close to rank with confidence. One of them has opposed spins and no net moment, and the values are for another.", "This is the lowest state found from nine collinear starts. The list's distances and energies, per Mn or Co atom, are from rougher runs with fewer k-points, on the structure relaxed from parallel spins. With the two compared states relaxed and with the full k-points, the best other state lies 2.0 meV per Mn or Co atom higher.", "By our own fit to the orders' energies, the couplings compete. So a non-collinear order, which this search leaves out, may be lower."]}}